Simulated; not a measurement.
{"formula": "FeCu3", "space_group": "P-6m2", "property": "Bader charges", "method": {"name": "r²SCAN, with Bader's analysis of the density", "program": "our DFT code", "known_error": "In our tests on over 100 crystals, our DFT code's and VASP's mean charges of an element differed by 0.01 e in the median, and by about 0.3 e at most, in perchlorates, where our DFT code's match a calculation with all the electrons."}, "notes": ["Sites are numbered by element in the order of the structure's list, and are given only where an element's atoms differ by 0.05 e or more.", "A Bader charge is not an oxidation state: in a salt it's usually smaller, and in an alloy it also counts how the atoms share the space.", "Our own script averages the atoms' charges, and gives any maximum of the density on a bond between two like atoms of a non-metal or metalloid to those atoms.", "Electrons between the atoms, as in an electride, count as an atom's unless the density has a maximum there.", "The remaining notes are on the crystal's structure and ground state.", "r²SCAN puts the magnetic metals Cr, Fe and Co too low in energy beside many of their compounds, so one that has been made can seem unstable, most of all where that element is among its competing phases.", "r²SCAN can give a metal moments that are too large, or that the real one lacks, and can choose the wrong order."], "structure": {"cell": {"a": 2.528, "c": 8.409}, "sites": [["Fe", "1a", 0, 0, 0], ["Cu", "1b", 0, 0, 0.5], ["Cu", "2h", "1/3", "2/3", 0.2526]], "relaxed_in": "r²SCAN", "starting_structure": "a calculated one from the Alexandria database"}, "values": {"mean_charges_e": {"Fe": 0.18, "Cu": -0.06}, "charges_of_unlike_sites_e": {"Cu1": -0.02, "Cu2": -0.08}, "mean_basin_volumes_Å3": {"Fe": 11.6, "Cu": 11.6}}, "ground_state": {"method": "r²SCAN", "program": "our DFT code", "energy_above_hull_meV_per_atom": 95, "magnetic_order": "ferromagnetic"}, "run_times": {"this_property": ["Our DFT code, r²SCAN single point with Bader charges (4 atoms, 5,408 k-points, spin-polarised): 2.8 min on 4 vCPUs (Intel Xeon)."]}}